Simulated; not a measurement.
{"formula": "MgMoN2", "space_group": "P6_3/mmc", "property": "band gap under pressure", "method": {"name": "r²SCAN, from cells of slightly less and more volume with the shape and atoms relaxed, at 0 K", "program": "dft", "known_error": "In our tests of r²SCAN on nine mostly stiff crystals without moments, the gap's dE/d ln V was on average 1.0 eV from the measured one and its dE/dP 7 meV per GPa, though a soft crystal's error per GPa can be many times that."}, "caution": "Some of these results are doubtful; see the notes after them.", "structure": {"cell": {"a": 2.909, "c": 10.527}, "sites": [["Mg", "2a", 0, 0, 0], ["Mo", "2c", "1/3", "2/3", 0.25], ["N", "4f", "1/3", "2/3", 0.6275]], "relaxed_in": "r²SCAN", "starting_structure": "a measured one from the Crystallography Open Database"}, "values": {"gap_slope_with_pressure_meV_per_GPa": 9.5, "gap_slope_with_log_volume_eV": -2.49, "least_direct_gap_slope_with_log_volume_eV": -0.48, "hydrostatic_bulk_modulus_GPa": 264}, "ground_state": {"method": "r²SCAN", "program": "dft", "energy_above_hull_meV_per_atom": 0, "band_gap_eV": 0.84, "magnetic_order": "none"}, "notes_on_the_results": {"notes": ["With 2% less and more volume (steps of 0.02 in ln V), and the shape and atoms relaxed, the pressure changes by +5.49 and −5.05 GPa, which is a bulk modulus of 264 GPa. Each 1% of volume changes a by 0.31% and c by 0.37%.", "The r²SCAN gap changes by +50 meV when squeezed and by −49 meV when stretched, so dE/d ln V is −2.49 eV and dE/dP is 9.5 meV per GPa.", "The least direct gap changes by +9 meV when squeezed and by −10 meV when stretched, so its dE/d ln V is −0.48 eV and its dE/dP is 1.8 meV per GPa.", "A slope of under 1 eV in the volume is within the method's error, so even its sign is unsure.", "The remaining notes are on the crystal's structure and ground state.", "At its size, the gap in r²SCAN is typically 20 to 40% too narrow, by our tests, and can be under half the real one."]}, "run_times": {"this_property": ["r²SCAN relaxation in a fixed cell, 5 runs (8 atoms, 676 k-points): from 5 s (1 step) to 10 s (3 steps) on 4 vCPUs (AMD EPYC), summing to 38 s.", "r²SCAN single point with band energies, 3 runs (8 atoms, bands at 48 k-points): from 2 s (192 k-points) to 3 s (363 k-points) on 4 vCPUs (AMD EPYC), summing to 8 s.", "Together these used 3.1 vCPU-minutes."]}}